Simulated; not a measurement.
{"pair": "Ge–Kr", "atomic_numbers": [32, 36], "series": ["Short-range repulsion between Ge and another atom", "Short-range repulsion between Kr and another atom"], "about": "The energy of two neutral atoms as they're pushed together, over that of the separate atoms in the same method. It sets how an ion scatters and slows in plasma etching, sputtering and implantation. Each value is that of the lowest electronic state found with the nuclei at rest. A real collision can be too fast to stay in that state, and can eject electrons, and in a solid the neighbours change the last few eV.", "method": "All-electron calculations in PySCF, spin-unrestricted, with scalar relativity (spin-free X2C), Gaussian nuclei, density fitting and no spin–orbit coupling. The basis is Dyall's uncontracted all-electron triple-zeta one, to which we added even-tempered diffuse functions, and d and f functions in its gaps. It has no counterpoise correction. Of the functionals, r²SCAN is the main one, and only ωB97M-V has a term for dispersion.", "search": "At each distance r²SCAN searched the spins and the numbers of filled σ, π, δ and φ orbitals, in the like double-zeta basis, with real orbitals and the symmetry C2v. It moved one electron at a time, tried the neighbouring distances' configurations and orbitals, and tried opposite spins on the two atoms. The other methods ranked up to twelve of its configurations within 2 eV of its lowest, in that basis. Its own lowest few and each of theirs were then run in the triple-zeta basis, where each method gives its lowest. They all start from r²SCAN's orbitals, so they can miss a state that it puts higher or lacks, as where Hartree–Fock would part the two spins further, or slide into another of the same symmetry. No solution's stability was tested, so one may be a saddle point, and too high. For each free atom, up to eight within 2 eV were run in every method. A d-block atom was also run from every high-spin filling of its s and d orbitals, and of their hybrids. Under about 100 eV, Hartree–Fock then made a like search of its own for the pair, and gives the lower of its two results. MP2 and CCSD(T) weren't run on that search's states.", "correlated_methods": "CCSD(T) is unrestricted MP2 in the triple-zeta basis, plus the difference between CCSD(T) and MP2 in the double-zeta one, without its highest empty orbitals. For the pair it's the lowest over the configurations that are lowest in r²SCAN, ωB97M-V or MP2. A run with an amplitude over 0.6 has broken down, and isn't counted, for the pair or for an atom. CCSD(T) also needs the same Hartree–Fock determinant in both bases. So under 100 eV it isn't given where a jump in the difference between their MP2 correlation energies suggests otherwise, as at about 0.2% of points. MP2 and CCSD(T) correlate the outer 22 of the 68 electrons, and are given only at distances where a gap still lies between those and the rest. In MP2 tests of four heavy pairs that freeze shallow shells, that raised the repulsion by up to 4% at 20 to 110 eV, and by up to 16% at a few eV.", "formulas": "ZBL, Kr–C and Molière aren't calculations of this pair. They're the general screened Coulomb formulas that simulators of sputtering and implantation use, with the last two on Firsov's screening length, as in SDTrimSP's manual (Mutzke et al., report IPP 2019-02).", "numerical_checks": "A sample of 89 pairs was searched again, about twice as widely. Atoms with open d shells are the hardest to search, and there is one such atom in 39 of those pairs, and two in 14. Of the sample's 1845 distances, the second search was over 0.05 eV lower at 5 (at worst by 0.08 eV, for Mg–La at 2.2 Å, or 4% of its energy of 2.11 eV), and the first at 4 (at worst by 0.12 eV, for Br–Zr at 2 Å, or 7.1% of its energy of -1.67 eV). At 24 test geometries of 12 pairs, a much finer grid, exact integrals on the same density, and dropping fewer nearly dependent functions each moved r²SCAN's repulsion by at most 0.004 eV, and at most 0.7%.", "lab_check": "This sort of pair hasn't been checked against measurements, which we have only for pairs of noble gases. Pairs of noble gases missed our check against 26 curves of 14 pairs, which were fitted to the scattering of fast beams between 1954 and 1974, and mostly come from one review (Leonas, Sov. Phys. Usp. 15, 266 (1973)). At the middles of those curves, from 0.4 to 78 eV, r²SCAN's closest approach is off by a mean 5.4% (the mark was 5%, the signed mean is +3.7% and the worst 13%), CCSD(T)'s by 5.4% and the ZBL formula's by 9.7%. In its changes between pairs, of a mean 0.61 Å, r²SCAN is off by 21% (the mark was a third), with the right sign in 219 of the 222 over 0.1 Å.", "free_atoms_in_r²SCAN": {"Ge": {"spin": 2, "highest_filled_level_eV": -4.69}, "Kr": {"spin": 0, "highest_filled_level_eV": -9.65}}, "energies_eV": [{"distance_Å": 0.25, "r²SCAN": 11649.1, "LDA": 11625.4, "PBE0": 11642.8, "ωB97M-V": 11649.2, "Hartree–Fock": 11654.9, "ZBL": 11747.2, "Kr–C": 11505.3, "Molière": 11554.6}, {"distance_Å": 0.3, "r²SCAN": 7512.4, "LDA": 7494.4, "PBE0": 7507.7, "ωB97M-V": 7512.8, "Hartree–Fock": 7518.0, "ZBL": 7593.0, "Kr–C": 7481.7, "Molière": 7793.7}, {"distance_Å": 0.35, "r²SCAN": 5019.8, "LDA": 5005.9, "PBE0": 5016.8, "ωB97M-V": 5020.9, "Hartree–Fock": 5025.0, "MP2": 5024.0, "CCSD(T)": 5024.4, "ZBL": 5124.5, "Kr–C": 5067.6, "Molière": 5500.6}, {"distance_Å": 0.4, "r²SCAN": 3512.0, "LDA": 3499.4, "PBE0": 3510.9, "ωB97M-V": 3514.1, "Hartree–Fock": 3524.2, "MP2": 3518.1, "CCSD(T)": 3520.1, "ZBL": 3577.3, "Kr–C": 3541.1, "Molière": 4007.5}, {"distance_Å": 0.45, "r²SCAN": 2508.3, "LDA": 2496.8, "PBE0": 2506.5, "ωB97M-V": 2509.5, "Hartree–Fock": 2516.3, "MP2": 2514.5, "CCSD(T)": 2514.7, "ZBL": 2565.8, "Kr–C": 2537.2, "Molière": 2987.0}, {"distance_Å": 0.5, "r²SCAN": 1833.7, "LDA": 1824.0, "PBE0": 1831.8, "ωB97M-V": 1834.4, "Hartree–Fock": 1838.7, "MP2": 1838.5, "CCSD(T)": 1838.3, "ZBL": 1881.5, "Kr–C": 1856.1, "Molière": 2264.2}, {"distance_Å": 0.6, "r²SCAN": 1051.7, "LDA": 1045.0, "PBE0": 1051.4, "ωB97M-V": 1053.6, "Hartree–Fock": 1057.8, "MP2": 1057.0, "CCSD(T)": 1056.9, "ZBL": 1065.7, "Kr–C": 1044.5, "Molière": 1348.1}, {"distance_Å": 0.7, "r²SCAN": 584.4, "LDA": 579.8, "PBE0": 584.2, "ωB97M-V": 585.6, "Hartree–Fock": 587.6, "MP2": 586.1, "CCSD(T)": 586.3, "ZBL": 636.1, "Kr–C": 619.2, "Molière": 829.2}, {"distance_Å": 0.8, "r²SCAN": 341.9, "LDA": 338.5, "PBE0": 342.0, "ωB97M-V": 343.1, "Hartree–Fock": 344.6, "MP2": 342.7, "CCSD(T)": 343.0, "ZBL": 394.7, "Kr–C": 381.7, "Molière": 521.5}, {"distance_Å": 0.9, "r²SCAN": 212.5, "LDA": 209.8, "PBE0": 212.8, "ωB97M-V": 213.6, "Hartree–Fock": 215.3, "MP2": 213.0, "CCSD(T)": 213.4, "ZBL": 252.4, "Kr–C": 242.2, "Molière": 333.4}, {"distance_Å": 1.0, "r²SCAN": 138.3, "LDA": 136.0, "PBE0": 138.6, "ωB97M-V": 139.3, "Hartree–Fock": 141.2, "MP2": 138.7, "CCSD(T)": 139.2, "ZBL": 165.4, "Kr–C": 157.2, "Molière": 215.9}, {"distance_Å": 1.1, "r²SCAN": 92.49, "LDA": 90.42, "PBE0": 92.79, "ωB97M-V": 93.36, "Hartree–Fock": 95.44, "MP2": 92.91, "CCSD(T)": 93.42, "ZBL": 110.8, "Kr–C": 103.8, "Molière": 141.2}, {"distance_Å": 1.2, "r²SCAN": 62.61, "LDA": 60.77, "PBE0": 62.87, "ωB97M-V": 63.36, "Hartree–Fock": 65.44, "MP2": 63.0, "CCSD(T)": 63.5, "ZBL": 75.57, "Kr–C": 69.38, "Molière": 93.12}, {"distance_Å": 1.3, "r²SCAN": 42.53, "LDA": 40.93, "PBE0": 42.76, "ωB97M-V": 43.18, "Hartree–Fock": 45.11, "MP2": 42.9, "CCSD(T)": 43.35, "ZBL": 52.44, "Kr–C": 46.88, "Molière": 61.85}, {"distance_Å": 1.4, "r²SCAN": 28.91, "LDA": 27.54, "PBE0": 29.11, "ωB97M-V": 29.46, "Hartree–Fock": 31.18, "MP2": 29.25, "CCSD(T)": 29.64, "ZBL": 36.96, "Kr–C": 31.93, "Molière": 41.32}, {"distance_Å": 1.5, "r²SCAN": 19.65, "LDA": 18.48, "PBE0": 19.83, "ωB97M-V": 20.13, "Hartree–Fock": 21.63, "MP2": 19.97, "CCSD(T)": 20.29, "ZBL": 26.42, "Kr–C": 21.9, "Molière": 27.75}, {"distance_Å": 1.6, "r²SCAN": 13.35, "LDA": 12.35, "PBE0": 13.51, "ωB97M-V": 13.78, "Hartree–Fock": 15.07, "MP2": 13.66, "CCSD(T)": 13.92, "ZBL": 19.14, "Kr–C": 15.1, "Molière": 18.72}, {"distance_Å": 1.8, "r²SCAN": 6.13, "LDA": 5.385, "PBE0": 6.265, "ωB97M-V": 6.472, "Hartree–Fock": 7.451, "MP2": 6.427, "CCSD(T)": 6.593, "ZBL": 10.4, "Kr–C": 7.273, "Molière": 8.612}, {"distance_Å": 2.0, "r²SCAN": 2.742, "LDA": 2.16, "PBE0": 2.852, "ωB97M-V": 3.02, "Hartree–Fock": 3.79, "MP2": 3.012, "CCSD(T)": 3.121, "ZBL": 5.874, "Kr–C": 3.552, "Molière": 4.013}, {"distance_Å": 2.2, "r²SCAN": 1.143, "LDA": 0.674, "PBE0": 1.23, "ωB97M-V": 1.361, "Hartree–Fock": 1.977, "MP2": 1.369, "CCSD(T)": 1.445, "ZBL": 3.425, "Kr–C": 1.753, "Molière": 1.888}, {"distance_Å": 2.4, "r²SCAN": 0.402, "LDA": 0.02, "PBE0": 0.467, "ωB97M-V": 0.561, "Hartree–Fock": 1.048, "MP2": 0.573, "CCSD(T)": 0.631, "ZBL": 2.047, "Kr–C": 0.873, "Molière": 0.896}, {"distance_Å": 2.6, "r²SCAN": 0.078, "LDA": -0.231, "PBE0": 0.124, "ωB97M-V": 0.182, "Hartree–Fock": 0.559, "MP2": 0.195, "CCSD(T)": 0.24, "ZBL": 1.247, "Kr–C": 0.438, "Molière": 0.428}, {"distance_Å": 2.8, "r²SCAN": -0.049, "LDA": -0.292, "PBE0": -0.015, "ωB97M-V": 0.014, "Hartree–Fock": 0.298, "MP2": 0.025, "CCSD(T)": 0.059, "ZBL": 0.771, "Kr–C": 0.221, "Molière": 0.206}], "closest_approach": {"about": "The turning point of a head-on collision with that energy in the centre-of-mass frame, by interpolating each method's energies.", "values": [{"energy_eV": 1, "distance_Å": {"r²SCAN": 2.228, "LDA": 2.14, "PBE0": 2.246, "ωB97M-V": 2.273, "Hartree–Fock": 2.415, "MP2": 2.275, "CCSD(T)": 2.291, "ZBL": 2.691, "Kr–C": 2.361, "Molière": 2.37}, "formulas'_errors_in_%_of_r²SCAN's_distance": {"ZBL": 20.8, "Kr–C": 6.0, "Molière": 6.4}, "of_the_methods_but_Hartree–Fock": {"spread_in_%_of_r²SCAN's_distance": 6.8, "against_ZBL": "all stop the atoms closer together"}}, {"energy_eV": 3, "distance_Å": {"r²SCAN": 1.978, "LDA": 1.931, "PBE0": 1.987, "ωB97M-V": 2.002, "Hartree–Fock": 2.071, "MP2": 2.001, "CCSD(T)": 2.01, "ZBL": 2.251, "Kr–C": 2.048, "Molière": 2.077}, "formulas'_errors_in_%_of_r²SCAN's_distance": {"ZBL": 13.8, "Kr–C": 3.5, "Molière": 5.0}, "of_the_methods_but_Hartree–Fock": {"spread_in_%_of_r²SCAN's_distance": 4.0, "against_ZBL": "all stop the atoms closer together"}}, {"energy_eV": 10, "distance_Å": {"r²SCAN": 1.674, "LDA": 1.652, "PBE0": 1.678, "ωB97M-V": 1.685, "Hartree–Fock": 1.715, "MP2": 1.682, "CCSD(T)": 1.688, "ZBL": 1.813, "Kr–C": 1.712, "Molière": 1.761}, "formulas'_errors_in_%_of_r²SCAN's_distance": {"ZBL": 8.3, "Kr–C": 2.3, "Molière": 5.2}, "of_the_methods_but_Hartree–Fock": {"spread_in_%_of_r²SCAN's_distance": 2.2, "against_ZBL": "all stop the atoms closer together"}}, {"energy_eV": 30, "distance_Å": {"r²SCAN": 1.39, "LDA": 1.378, "PBE0": 1.392, "ωB97M-V": 1.395, "Hartree–Fock": 1.411, "MP2": 1.393, "CCSD(T)": 1.397, "ZBL": 1.462, "Kr–C": 1.416, "Molière": 1.48}, "formulas'_errors_in_%_of_r²SCAN's_distance": {"ZBL": 5.1, "Kr–C": 1.9, "Molière": 6.5}, "of_the_methods_but_Hartree–Fock": {"spread_in_%_of_r²SCAN's_distance": 1.3, "against_ZBL": "all stop the atoms closer together"}}, {"energy_eV": 100, "distance_Å": {"r²SCAN": 1.08, "LDA": 1.075, "PBE0": 1.081, "ωB97M-V": 1.083, "Hartree–Fock": 1.088, "MP2": 1.081, "CCSD(T)": 1.083, "ZBL": 1.126, "Kr–C": 1.109, "Molière": 1.183}, "formulas'_errors_in_%_of_r²SCAN's_distance": {"ZBL": 4.3, "Kr–C": 2.7, "Molière": 9.5}, "of_the_methods_but_Hartree–Fock": {"spread_in_%_of_r²SCAN's_distance": 0.7, "against_ZBL": "all stop the atoms closer together"}}, {"energy_eV": 300, "distance_Å": {"r²SCAN": 0.826, "LDA": 0.824, "PBE0": 0.827, "ωB97M-V": 0.827, "Hartree–Fock": 0.828, "MP2": 0.827, "CCSD(T)": 0.827, "ZBL": 0.861, "Kr–C": 0.852, "Molière": 0.924}, "formulas'_errors_in_%_of_r²SCAN's_distance": {"ZBL": 4.1, "Kr–C": 3.1, "Molière": 11.8}, "of_the_methods_but_Hartree–Fock": {"spread_in_%_of_r²SCAN's_distance": 0.4, "against_ZBL": "all stop the atoms closer together"}}, {"energy_eV": 1000, "distance_Å": {"r²SCAN": 0.609, "LDA": 0.608, "PBE0": 0.609, "ωB97M-V": 0.609, "Hartree–Fock": 0.61, "MP2": 0.61, "CCSD(T)": 0.61, "ZBL": 0.612, "Kr–C": 0.608, "Molière": 0.661}, "formulas'_errors_in_%_of_r²SCAN's_distance": {"ZBL": 0.5, "Kr–C": -0.1, "Molière": 8.5}, "of_the_methods_but_Hartree–Fock": {"spread_in_%_of_r²SCAN's_distance": 0.3, "against_ZBL": "all stop the atoms closer together"}}, {"energy_eV": 3000, "distance_Å": {"r²SCAN": 0.423, "LDA": 0.4224, "PBE0": 0.4229, "ωB97M-V": 0.4231, "Hartree–Fock": 0.4235, "MP2": 0.4233, "CCSD(T)": 0.4234, "ZBL": 0.426, "Kr–C": 0.4244, "Molière": 0.4492}, "formulas'_errors_in_%_of_r²SCAN's_distance": {"ZBL": 0.7, "Kr–C": 0.3, "Molière": 6.2}, "of_the_methods_but_Hartree–Fock": {"spread_in_%_of_r²SCAN's_distance": 0.2, "against_ZBL": "all stop the atoms closer together"}}]}, "momentum_transfer_cross_section": {"about": "The classical scattering integral of 1 − cos θ over the impact area, at that energy in the centre-of-mass frame, by our own quadrature. A calculated curve counts only where it's positive, so the pair's attraction is left out. The nuclear stopping is the energy that the moving atom loses to one at rest, integrated over the impact area, and so is that area times half its loss in a head-on collision. It's for the elements' mean masses, and leaves out electronic stopping.", "values": [{"energy_eV": 100, "area_Å²": {"r²SCAN": 4.32, "LDA": 4.27, "PBE0": 4.32, "ωB97M-V": 4.34, "Hartree–Fock": 4.39, "MP2": 4.32, "CCSD(T)": 4.34, "ZBL": 4.67, "Kr–C": 4.5, "Molière": 5.04}, "formulas'_errors_in_%_of_r²SCAN's_area": {"ZBL": 8.1, "Kr–C": 4.2, "Molière": 16.8}, "nuclear_stopping": {"Ge on Kr": {"energy_in_the_laboratory_eV": 187, "eV_Å²": {"r²SCAN": 401.0, "ZBL": 433.0}}, "Kr on Ge": {"energy_in_the_laboratory_eV": 215, "eV_Å²": {"r²SCAN": 462.0, "ZBL": 500.0}}}}, {"energy_eV": 300, "area_Å²": {"r²SCAN": 2.58, "LDA": 2.56, "PBE0": 2.58, "ωB97M-V": 2.59, "Hartree–Fock": 2.6, "MP2": 2.58, "CCSD(T)": 2.58, "ZBL": 2.8, "Kr–C": 2.74, "Molière": 3.19}, "formulas'_errors_in_%_of_r²SCAN's_area": {"ZBL": 8.5, "Kr–C": 6.3, "Molière": 23.5}, "nuclear_stopping": {"Ge on Kr": {"energy_in_the_laboratory_eV": 560, "eV_Å²": {"r²SCAN": 718.0, "ZBL": 779.0}}, "Kr on Ge": {"energy_in_the_laboratory_eV": 646, "eV_Å²": {"r²SCAN": 829.0, "ZBL": 899.0}}}}, {"energy_eV": 1000, "area_Å²": {"r²SCAN": 1.41, "LDA": 1.4, "PBE0": 1.41, "ωB97M-V": 1.41, "Hartree–Fock": 1.41, "MP2": 1.41, "CCSD(T)": 1.41, "ZBL": 1.47, "Kr–C": 1.45, "Molière": 1.72}, "formulas'_errors_in_%_of_r²SCAN's_area": {"ZBL": 4.4, "Kr–C": 3.0, "Molière": 22.3}, "nuclear_stopping": {"Ge on Kr": {"energy_in_the_laboratory_eV": 1867, "eV_Å²": {"r²SCAN": 1310.0, "ZBL": 1370.0}}, "Kr on Ge": {"energy_in_the_laboratory_eV": 2154, "eV_Å²": {"r²SCAN": 1510.0, "ZBL": 1580.0}}}}, {"energy_eV": 3000, "area_Å²": {"r²SCAN": 0.736, "LDA": 0.734, "PBE0": 0.736, "ωB97M-V": 0.736, "Hartree–Fock": 0.738, "MP2": 0.738, "CCSD(T)": 0.738, "ZBL": 0.746, "Kr–C": 0.74, "Molière": 0.856}, "formulas'_errors_in_%_of_r²SCAN's_area": {"ZBL": 1.4, "Kr–C": 0.5, "Molière": 16.3}, "nuclear_stopping": {"Ge on Kr": {"energy_in_the_laboratory_eV": 5600, "eV_Å²": {"r²SCAN": 2050.0, "ZBL": 2080.0}}, "Kr on Ge": {"energy_in_the_laboratory_eV": 6461, "eV_Å²": {"r²SCAN": 2370.0, "ZBL": 2400.0}}}}]}, "electronic_states": {"about": "In r²SCAN. The screening is the energy as a share of the bare nuclei's repulsion. The spin is the excess of electrons with one spin over those with the other, or 2S. Where S² is well over S(S + 1), the determinant mixes several spin states, and its spin needn't be the true ground state's. Other methods' spins are given where their lowest configuration's differs. A dipole is positive if the second atom's end is. The next configuration's energy is over the lowest's, and is given only where one that was run lies within 1 eV. It has to differ in its numbers of σ, π, δ or φ electrons, or of doubly filled orbitals.", "values": [{"distance_Å": 0.25, "screening": 0.176, "electrons": "27 σ, 29 π, 12 δ", "spin": 2, "S²": 2.0, "highest_filled_level_eV": -3.8, "dipole_D": -0.76, "next_configuration_eV": 0.24, "starts_tried": 11}, {"distance_Å": 0.3, "screening": 0.136, "electrons": "28 σ, 28 π, 12 δ", "spin": 0, "S²": 0.0, "highest_filled_level_eV": -3.27, "dipole_D": 4.49, "starts_tried": 12}, {"distance_Å": 0.35, "screening": 0.106, "electrons": "28 σ, 28 π, 12 δ", "spin": 0, "S²": 0.0, "highest_filled_level_eV": -4.18, "dipole_D": 4.03, "starts_tried": 12}, {"distance_Å": 0.4, "screening": 0.0847, "electrons": "28 σ, 28 π, 12 δ", "spin": 0, "S²": 0.0, "highest_filled_level_eV": -6.11, "dipole_D": 3.06, "starts_tried": 6}, {"distance_Å": 0.45, "screening": 0.068, "electrons": "28 σ, 28 π, 12 δ", "spin": 0, "S²": 0.0, "highest_filled_level_eV": -3.73, "dipole_D": 1.33, "starts_tried": 15}, {"distance_Å": 0.5, "screening": 0.0553, "electrons": "28 σ, 28 π, 12 δ", "spin": 0, "S²": 0.0, "highest_filled_level_eV": -2.88, "dipole_D": 0.83, "spin_in_other_methods": {"Hartree–Fock": 4}, "next_configuration_eV": 0.19, "starts_tried": 22}, {"distance_Å": 0.6, "screening": 0.038, "electrons": "29 σ, 30 π, 9 δ", "spin": 4, "S²": 6.01, "highest_filled_level_eV": -3.52, "dipole_D": 1.49, "next_configuration_eV": 0.62, "starts_tried": 20}, {"distance_Å": 0.7, "screening": 0.0247, "electrons": "30 σ, 30 π, 8 δ", "spin": 2, "S²": 2.02, "highest_filled_level_eV": -3.09, "dipole_D": 2.9, "starts_tried": 20}, {"distance_Å": 0.8, "screening": 0.0165, "electrons": "30 σ, 30 π, 8 δ", "spin": 2, "S²": 2.01, "highest_filled_level_eV": -3.08, "dipole_D": 3.27, "starts_tried": 17}, {"distance_Å": 0.9, "screening": 0.0115, "electrons": "30 σ, 30 π, 8 δ", "spin": 2, "S²": 2.01, "highest_filled_level_eV": -3.12, "dipole_D": 3.62, "starts_tried": 15}, {"distance_Å": 1.0, "screening": 0.00834, "electrons": "30 σ, 30 π, 8 δ", "spin": 2, "S²": 2.01, "highest_filled_level_eV": -3.19, "dipole_D": 3.92, "starts_tried": 15}, {"distance_Å": 1.1, "screening": 0.00613, "electrons": "30 σ, 30 π, 8 δ", "spin": 2, "S²": 2.01, "highest_filled_level_eV": -3.25, "dipole_D": 4.18, "starts_tried": 15}, {"distance_Å": 1.2, "screening": 0.00453, "electrons": "30 σ, 30 π, 8 δ", "spin": 2, "S²": 2.01, "highest_filled_level_eV": -3.32, "dipole_D": 4.4, "starts_tried": 11}, {"distance_Å": 1.3, "screening": 0.00333, "electrons": "30 σ, 30 π, 8 δ", "spin": 2, "S²": 2.01, "highest_filled_level_eV": -3.39, "dipole_D": 4.56, "starts_tried": 11}, {"distance_Å": 1.4, "screening": 0.00244, "electrons": "30 σ, 30 π, 8 δ", "spin": 2, "S²": 2.01, "highest_filled_level_eV": -3.46, "dipole_D": 4.65, "starts_tried": 10}, {"distance_Å": 1.5, "screening": 0.00178, "electrons": "30 σ, 30 π, 8 δ", "spin": 2, "S²": 2.01, "highest_filled_level_eV": -3.53, "dipole_D": 4.66, "starts_tried": 10}, {"distance_Å": 1.6, "screening": 0.00129, "electrons": "30 σ, 30 π, 8 δ", "spin": 2, "S²": 2.01, "highest_filled_level_eV": -3.61, "dipole_D": 4.59, "starts_tried": 10}, {"distance_Å": 1.8, "screening": 0.000665, "electrons": "30 σ, 30 π, 8 δ", "spin": 2, "S²": 2.01, "highest_filled_level_eV": -3.76, "dipole_D": 4.23, "starts_tried": 10}, {"distance_Å": 2.0, "screening": 0.000331, "electrons": "30 σ, 30 π, 8 δ", "spin": 2, "S²": 2.01, "highest_filled_level_eV": -3.9, "dipole_D": 3.69, "starts_tried": 10}, {"distance_Å": 2.2, "screening": 0.000152, "electrons": "30 σ, 30 π, 8 δ", "spin": 2, "S²": 2.01, "highest_filled_level_eV": -4.04, "dipole_D": 3.09, "starts_tried": 10}, {"distance_Å": 2.4, "screening": 5.82e-05, "electrons": "30 σ, 30 π, 8 δ", "spin": 2, "S²": 2.01, "highest_filled_level_eV": -4.16, "dipole_D": 2.51, "starts_tried": 10}, {"distance_Å": 2.6, "screening": 1.22e-05, "electrons": "30 σ, 30 π, 8 δ", "spin": 2, "S²": 2.01, "highest_filled_level_eV": -4.28, "dipole_D": 1.98, "starts_tried": 10}, {"distance_Å": 2.8, "screening": -8.24e-06, "electrons": "30 σ, 30 π, 8 δ", "spin": 2, "S²": 2.01, "highest_filled_level_eV": -4.38, "dipole_D": 1.51, "next_configuration_eV": 0.81, "starts_tried": 10}]}, "convergence_with_the_basis": [{"distance_Å": 0.45, "r²SCAN_eV": {"double_zeta": 2534.8, "triple_zeta": 2508.3, "quadruple_zeta": 2506.1}, "triple_over_quadruple_in_%": 0.1}, {"distance_Å": 0.8, "r²SCAN_eV": {"double_zeta": 343.8, "triple_zeta": 341.9, "quadruple_zeta": 341.2}, "triple_over_quadruple_in_%": 0.2}, {"distance_Å": 1.4, "r²SCAN_eV": {"double_zeta": 29.06, "triple_zeta": 28.91, "quadruple_zeta": 28.8}, "triple_over_quadruple_in_%": 0.4}, {"distance_Å": 2.0, "r²SCAN_eV": {"double_zeta": 2.801, "triple_zeta": 2.742, "quadruple_zeta": 2.72}, "triple_over_quadruple_in_%": 0.8}], "against_VASP": {"about": "How close VASP's PAW files can come. These are other runs than those above: r²SCAN without spin and with Fermi smearing of 0.3 eV, for the pair and its atoms, so that both codes treat spin and occupations alike. The values are free energies. VASP had its PBE-made files, a cubic box of 11 Å and the stated cutoff. Its error is against PySCF with all electrons, and includes those of its frozen cores, its overlapping spheres, its cutoff and its box, and that of PySCF's basis. The box's reached 3.5% in tests with Cs, at 3 eV. VASP's error is given as a percentage only where the all-electron repulsion is over 3 eV. A null is a run that didn't converge or finish, as VASP's may not where its spheres overlap far.", "values": [{"distance_Å": 0.9, "all_electrons_eV": 212.6, "VASP_eV": {"Ge and Kr at 400 eV": 183.3, "Ge_d and Kr at 400 eV": 262.0, "Ge_sv_GW and Kr_GW at 900 eV": 203.2}, "error_in_%": {"Ge and Kr at 400 eV": -13.8, "Ge_d and Kr at 400 eV": 23.2, "Ge_sv_GW and Kr_GW at 900 eV": -4.4}}, {"distance_Å": 1.0, "all_electrons_eV": 138.4, "VASP_eV": {"Ge and Kr at 400 eV": 133.1, "Ge_d and Kr at 400 eV": 174.9, "Ge_sv_GW and Kr_GW at 900 eV": 126.3}, "error_in_%": {"Ge and Kr at 400 eV": -3.8, "Ge_d and Kr at 400 eV": 26.4, "Ge_sv_GW and Kr_GW at 900 eV": -8.7}}, {"distance_Å": 1.1, "all_electrons_eV": 92.54, "VASP_eV": {"Ge and Kr at 400 eV": 94.7, "Ge_d and Kr at 400 eV": 114.9, "Ge_sv_GW and Kr_GW at 900 eV": 82.49}, "error_in_%": {"Ge and Kr at 400 eV": 2.3, "Ge_d and Kr at 400 eV": 24.1, "Ge_sv_GW and Kr_GW at 900 eV": -10.9}}, {"distance_Å": 1.2, "all_electrons_eV": 62.66, "VASP_eV": {"Ge and Kr at 400 eV": 66.19, "Ge_d and Kr at 400 eV": 74.55, "Ge_sv_GW and Kr_GW at 900 eV": 56.6}, "error_in_%": {"Ge and Kr at 400 eV": 5.6, "Ge_d and Kr at 400 eV": 19.0, "Ge_sv_GW and Kr_GW at 900 eV": -9.7}}, {"distance_Å": 1.3, "all_electrons_eV": 42.59, "VASP_eV": {"Ge and Kr at 400 eV": 45.64, "Ge_d and Kr at 400 eV": 48.14, "Ge_sv_GW and Kr_GW at 900 eV": 40.15}, "error_in_%": {"Ge and Kr at 400 eV": 7.2, "Ge_d and Kr at 400 eV": 13.0, "Ge_sv_GW and Kr_GW at 900 eV": -5.7}}, {"distance_Å": 1.4, "all_electrons_eV": 28.97, "VASP_eV": {"Ge and Kr at 400 eV": 31.22, "Ge_d and Kr at 400 eV": 31.24, "Ge_sv_GW and Kr_GW at 900 eV": 28.78}, "error_in_%": {"Ge and Kr at 400 eV": 7.8, "Ge_d and Kr at 400 eV": 7.9, "Ge_sv_GW and Kr_GW at 900 eV": -0.7}}, {"distance_Å": 1.5, "all_electrons_eV": 19.72, "VASP_eV": {"Ge and Kr at 400 eV": 21.26, "Ge_d and Kr at 400 eV": 20.53, "Ge_sv_GW and Kr_GW at 900 eV": 20.43}, "error_in_%": {"Ge and Kr at 400 eV": 7.8, "Ge_d and Kr at 400 eV": 4.1, "Ge_sv_GW and Kr_GW at 900 eV": 3.6}}, {"distance_Å": 1.6, "all_electrons_eV": 13.44, "VASP_eV": {"Ge and Kr at 400 eV": 14.46, "Ge_d and Kr at 400 eV": 13.7, "Ge_sv_GW and Kr_GW at 900 eV": 14.23}, "error_in_%": {"Ge and Kr at 400 eV": 7.6, "Ge_d and Kr at 400 eV": 1.9, "Ge_sv_GW and Kr_GW at 900 eV": 5.9}}, {"distance_Å": 1.8, "all_electrons_eV": 6.261, "VASP_eV": {"Ge and Kr at 400 eV": 6.663, "Ge_d and Kr at 400 eV": 6.317, "Ge_sv_GW and Kr_GW at 900 eV": 6.539}, "error_in_%": {"Ge and Kr at 400 eV": 6.4, "Ge_d and Kr at 400 eV": 0.9, "Ge_sv_GW and Kr_GW at 900 eV": 4.4}}, {"distance_Å": 2.0, "all_electrons_eV": 2.916, "VASP_eV": {"Ge and Kr at 400 eV": 3.044, "Ge_d and Kr at 400 eV": 2.944, "Ge_sv_GW and Kr_GW at 900 eV": 2.955}}, {"distance_Å": 2.2, "all_electrons_eV": 1.35, "VASP_eV": {"Ge and Kr at 400 eV": 1.389, "Ge_d and Kr at 400 eV": 1.365, "Ge_sv_GW and Kr_GW at 900 eV": 1.358}}]}, "run_times": ["a free atom's levels in PySCF, in r²SCAN and then Hartree–Fock, to choose its frozen core, 2 runs (1 atoms): 3 s each on 16 vCPUs (AMD EPYC, Intel Xeon).", "all-electron runs of a free atom in PySCF: a search of its configurations in r²SCAN, and then LDA, PBE0, ωB97M-V, Hartree–Fock, MP2 and CCSD(T), 2 runs (1 atoms): 18 to 44 s each on 16 vCPUs (AMD EPYC, Intel Xeon).", "all-electron runs of the pair at each distance in PySCF: a search of its configurations in r²SCAN, and then LDA, PBE0, ωB97M-V, Hartree–Fock, MP2 and CCSD(T) (2 atoms): 2,529 s on 32 vCPUs (AMD EPYC).", "a search of the pair's configurations, in all-electron Hartree–Fock in PySCF (2 atoms): 560 s on 16 vCPUs (AMD EPYC).", "all-electron r²SCAN single points without spin in PySCF, of the pair and its atoms (2 atoms): 108 s on 16 vCPUs (AMD EPYC)."]}